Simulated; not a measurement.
{"formula": "MgSb2F12", "space_group": "P-1", "property": "barrier to an ion's migration", "of": {"ion": "Mg", "charge": 2, "mechanism": "interstitial", "path": "the easiest"}, "method": {"name": "HSE06 in a supercell, on paths from nudged elastic bands in the learned potential PET-MAD", "program": "The DFT code, with UPET 0.3.1 and ASE 3.30 for the paths", "known_error": "In our tests on 21 barriers of charged defects in insulators, nearly all of them vacancies, HSE06 missed the measured one by 0.16 eV on average and was too low in 17, where r²SCAN missed by 0.13 eV."}, "notes": ["The barrier is the least energy, above the lowest form of one isolated interstitial, at which the hops that were found join into an endless path. The energy to make the interstitial, its binding to other defects, and zero-point motion are left out.", "The potential's own figures, the hops' lengths and the size corrections come from structures that the learned potential PET-MAD relaxed and DFT didn't. The potential was trained on r²SCAN, and has no notion of charge.", "Each energy has its own size correction, for the strain between the defect and its periodic copies, which the potential finds in a cell of 300 atoms. By a sum over point charges, the charge's interaction with its copies makes the barrier too high by about 1.8 eV divided by the static permittivity, which wasn't calculated.", "HSE06 samples the supercell's whole zone with one special k-point.", "The search follows a limited number of forms and hops, and can miss a lower path.", "Fixed settings of the search for hops, unless a run says otherwise: BFGS relaxes the defect's forms to 0.015 eV/Å or for 150 steps, whichever comes first. Each hop is first relaxed halfway along, in up to 5 of the roomiest ways past the atoms in between. Only hops that may bear on a barrier, and a few more, get a band, by one of those ways. Another way gets one only if its middle lies below that band's top, so a lower way can be missed. A band starts with 5 to 9 images between its ends, and has springs of 1 eV/Å² and the improved tangent. FIRE moves it to 0.3 eV/Å or for 25 steps, and then, with its top image climbing and looser limits for the others, to 0.04 eV/Å or for 80 steps. A band that passes a resting place is split there. A top image that hasn't settled is then moved on its own, by BFGS. A hop is given up if its ends relax to other places, if over 0.12 eV/Å is left on its top image, or if an atom jumps over 2.2 Å between images. In a larger cell BFGS relaxes each form and saddle to 0.01 eV/Å or for 110 steps, with a saddle kept from moving along its unstable mode, or along its band if none is found. It counts as lost there if its fastest atom's distance to one of its 4 nearest neighbours changes by over 0.3 Å. Any band still running 120 minutes into the search is stopped, and so is any relaxation at 180 minutes.", "Fixed settings of the denser bands in PET-MAD: up to 12 hops that still have no saddle, and may decide the easiest path or the barrier that was asked for, get such bands from two starts, and keep the lower. Those have 7 to 35 images between their ends, whatever number the run has set, and springs of 5 eV/Å². FIRE moves them whole for up to 250 steps, and only then do their top images climb, by BFGS. They are given up 220 minutes into the search, and in this potential the search's other two limits on time are 180 minutes longer than usual.", "Fixed settings of DFT's correction of a hop: it takes up to 10 quasi-Newton steps, which start from the potential's force constants and move no atom over 0.2 Å. They end once the next is predicted to change the energy by under 0.02 eV, or 0.06 after the last that is allowed, and that change is added. A saddle whose first forces reach 0.15 eV/Å (rms) is also tested by a step off it, if any step is left. HSE06 takes its own such steps after the semilocal functional's, from that one's geometry and force constants wherever it has settled the cell.", "The values leave out spin–orbit coupling.", "The remaining notes are on the crystal's structure and ground state.", "The gap of a halide in r²SCAN+rVV10 is typically 25 to 35% too narrow, by our tests."], "caution": "Some of these results are doubtful; see the notes after them.", "structure": {"cell": {"a": 4.933, "b": 5.337, "c": 8.507, "alpha": 74.33, "beta": 89.59, "gamma": 63}, "sites": [["Mg", "1a", 0, 0, 0], ["Sb", "2i", 0.2654, 0.5104, 0.7337], ["F", "2i", 0.0092, 0.7339, 0.8724], ["F", "2i", 0.0345, 0.2604, 0.4468], ["F", "2i", 0.0737, 0.26, 0.807], ["F", "2i", 0.4502, 0.7464, 0.0636], ["F", "2i", 0.4575, 0.7456, 0.7112], ["F", "2i", 0.4617, 0.7467, 0.3708]], "relaxed_in": "r²SCAN+rVV10", "starting_structure": "a guess, made by putting other elements into another crystal's structure, and relaxing or resizing it with learned potentials"}, "values": {"barrier_eV": 1.94, "path_crosses_the_crystal": "along [1 0 −1]", "hops_calculated_in_DFT": [{"between": "form A and form B", "length_Å": 2.17, "saddle_above_the_lowest_form_eV": 1.69}, {"between": "form A and form C", "length_Å": 2.67, "saddle_above_the_lowest_form_eV": 1.94}, {"between": "form C and form C", "atoms_move_in_step": false, "atoms_move_by_Å": [3.03, 3.03], "saddle_above_the_lowest_form_eV": 1.94}, {"between": "form C and form C", "length_Å": 2.62, "direction": "along [012]", "saddle_above_the_lowest_form_eV": 2.0}, {"between": "form B and form C", "length_Å": 2.01, "saddle_above_the_lowest_form_eV": 2.04}], "neighbours_of_the_ion_that_moves_farthest": {"at_the_limiting_saddle": "5 F at 1.84 to 2.10 Å", "nearest_other_atom_there": "F at 2.77 Å", "nearest_F_there_had_they_not_moved": "1.55 to 2.55 Å"}, "size_correction_in_the_barrier_eV": -0.34, "by_the_learned_potential_alone": {"barrier_eV": 1.98, "energies_along_the_limiting_hop_without_size_correction_eV": [1.73, 2.05, 2.31, 2.24, 2.0, 1.89, 2.02, 2.24, 2.31, 2.04, 1.74], "limiting_hop_bows_by_Å": 0.3}}, "ground_state": {"method": "r²SCAN+rVV10", "program": "dft", "energy_above_hull_meV_per_atom": 0, "magnetic_order": "none"}, "notes_on_the_results": {"notes": ["The supercell has 60 atoms and repeats every 9.8 Å, with the crystal's lattice held. The interstitial is made by adding Mg²⁺, against a uniform background charge, so no polaron goes with it. The lattice is r²SCAN+rVV10's, and HSE06's own could give another barrier. Nothing is added to HSE06 for the dispersion forces that the ground state's method has. The potential has no notion of charge, so its own energies may be those of another charge.", "As the potential relaxes it, without DFT, the interstitial can rest in several forms. Form A is at (0.50, 0.00, 0.50), with 6 F at 1.98 Å. Form B, which is 1.57 eV higher, is at (0.25, 0.48, 0.42), with 6 F at 1.94 to 2.05 Å. Form C, which is 1.76 eV higher, is at (0.01, 0.92, 0.37), with 6 F at 1.88 to 2.20 Å.", "In the potential, and before any correction for the cell's size, the limiting hop has a resting place on the way, 0.42 eV below the saddle.", "For comparison, r²SCAN+rVV10 by the DFT code puts the limiting saddle 1.99 eV above the same form of the interstitial, with the same correction for the cell's size, where HSE06 has 1.94.", "On the interstitial as r²SCAN+rVV10 had relaxed it, HSE06 found forces of 0.22 eV/Å (rms), and took 1 step, which moved atoms by up to 0.02 Å. On the saddle as r²SCAN+rVV10 had relaxed it, HSE06 found forces of 0.23 eV/Å (rms), and took 1 step, which moved atoms by up to 0.12 Å.", "Of 16 candidate hops, the potential has a finished band for 15. With no correction for the cell's size, it has the limiting hop's top at 2.31 eV. The lowest hop that this calculation left to the potential is one from form A to form C, of 2.91 Å, with its top at 2.14 eV. Those with no finished band include one from form B to form B, of 2.97 Å, whose roughly relaxed middle lies at 3.26 eV.", "HSE06's barrier was sought only for the easiest path. In the semilocal functional, the easiest path takes 1.99 eV, and joining hops into one network in all three directions takes 2.75 eV, by a calculation that rests partly on structures which only the potential relaxed.", "To the potential this lattice is squeezed, with a mean pressure of 1.1 GPa, which can shift its own values.", "In the supercell the potential has 2.00 eV for the saddle that limits its own easiest path, and on the same structures, with no atom moved, a second potential, PET-OMat, has 2.01 eV."]}, "run_times": {"this_property": ["HSE06 single point, 18 runs: from 7 s (15 atoms, 18 k-points) to 26 s (61 atoms, 1 k-point, charged cell) on 16 vCPUs (AMD EPYC), summing to 6.4 min.", "r²SCAN+rVV10 single point, 18 runs: from 10 s (15 atoms, 18 k-points) to 24 s (61 atoms, 1 k-point, charged cell) on 4 vCPUs, summing to 4.3 min.", "The learned potential PET-MAD, relaxations and nudged elastic bands for an interstitial's hops, then single points of the smaller cell in PET-OMat (61 atoms, at least 15 paths, minima and saddles relaxed again with 301 atoms): 60 min on 16 vCPUs (AMD EPYC).", "The learned potential PET-MAD, finite-difference Hessian to precondition DFT's steps, 6 runs (61 atoms): 47 to 66 s each on 4 vCPUs, summing to 5.6 min.", "Together these used 18 vCPU-hours."]}}